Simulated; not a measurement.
{"formula": "Cs5Se3", "space_group": "I4/m", "property": "electric field gradients and quadrupole couplings", "method": {"name": "r²SCAN+rVV10", "program": "dft", "known_error": "In our tests on 74 crystals, 83 quadrupole couplings of various elements lay typically 10% from the measured ones, and within 25% four times in five, though small ones can be far off."}, "notes": ["The gradients are for atoms at rest. Vzz is the tensor's principal value of largest size. A coupling is the size of eQVzz/h, for the isotope's tabulated quadrupole moment Q (Stone, IAEA, INDC(NDS)-0833, 2021). A site's number counts its element's sites in the structure's order."], "caution": "Some of these results are doubtful; see the notes after them.", "values": {"sites": {"Cs1": {"Vzz_1e21_V_per_m2": 8.81, "asymmetry": 0.0, "Vzz_axis": "along c (towards a neighbouring Cs)", "isotope": "133Cs", "quadrupole_coupling_size_MHz": 0.73, "highest_NQR_line_MHz": 0.157}, "Cs2": {"Vzz_1e21_V_per_m2": -6.8, "asymmetry": 0.95, "Vzz_axis": "at right angles to c (towards a neighbouring Se)", "isotope": "133Cs", "quadrupole_coupling_size_MHz": 0.564, "highest_NQR_line_MHz": 0.109}, "Cs3": {"Vzz_1e21_V_per_m2": -4.95, "asymmetry": 0.92, "Vzz_axis": "at right angles to c (towards a neighbouring Se)", "isotope": "133Cs", "quadrupole_coupling_size_MHz": 0.41, "highest_NQR_line_MHz": 0.08}, "Se1": {"Vzz_1e21_V_per_m2": 62.5, "asymmetry": 0.0}, "Se2": {"Vzz_1e21_V_per_m2": -3.62, "asymmetry": 0.1}}}, "structure": {"cell": {"a": 13.908, "c": 6.714}, "sites": [["Cs", "4d", 0, 0.5, 0.25], ["Cs", "8h", 0.0858, 0.2115, 0], ["Cs", "8h", 0.2718, 0.409, 0], ["Se", "4e", 0, 0, 0.3205], ["Se", "8h", 0.1551, 0.6577, 0]], "relaxed_in": "r²SCAN+rVV10", "starting_structure": "a guess, made by putting other elements into another crystal's structure, and relaxing or resizing it with learned potentials"}, "ground_state": {"method": "r²SCAN+rVV10", "program": "dft", "energy_above_hull_meV_per_atom": 2, "magnetic_order": "none"}, "notes_on_the_results": {"notes": ["Where the asymmetry is near 1, Vzz's sign and axis say little.", "The remaining notes are on the crystal's structure and ground state.", "At its size, the gap in r²SCAN+rVV10 is typically 20 to 40% too narrow, by our tests, and can be under half the real one."]}, "run_times": {"this_property": ["r²SCAN+rVV10 single point with electric field gradients (16 atoms, 81 k-points): 26 s on 16 vCPUs (Intel Xeon)."]}}